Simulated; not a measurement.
{"formula": "ZnMo2O4", "space_group": "Fd-3m", "property": "electronic permittivity and Born charges", "method": {"name": "HSE06 perturbation theory, with the ions held, on the structure from r²SCAN+U (U = 2.7 eV on Mo), in its magnetic order and averaged over that order's domains", "program": "dft", "known_error": "In our tests of HSE06 on 15 magnetic insulators, beside four in which it gave no value or didn't finish, the electronic permittivity was typically 6% from the measured one, and no crystal's mean error was much over 10%, except in two compounds of Eu, whose values were 20 and 51% too high, but no tested crystal had a moment on a 4d or 5d metal."}, "notes": ["The indices and the reflectance, at normal incidence, hold well below the gap and above the vibrations, and the polarisability is by Clausius and Mossotti's relation.", "Tensors have x along a and y in the plane of a and b, and a Born tensor is that of the atom at its site's listed position, with a row for each direction of the field.", "The structure's stability wasn't tested in HSE06.", "The remaining notes are on the crystal's structure and ground state.", "The gap in r²SCAN+U may be too narrow, but a U on Mo or W can also open a gap in a crystal that is really a metal.", "r²SCAN+U can choose the wrong magnetic order, or give one to a crystal that really has none."], "caution": "Some of these results are doubtful; see the notes after them.", "structure": {"origin_choice": 2, "cell": {"a": 8.763}, "sites": [["Zn", "8a", 0.125, 0.125, 0.125], ["Mo", "16d", 0.5, 0.5, 0.5], ["O", "32e", 0.2558, 0.2558, 0.2558]], "relaxed_in": "r²SCAN+U (U = 2.7 eV on Mo)", "starting_structure": "a calculated one from the Materials Project"}, "values": {"electronic_permittivity": 5.52, "refractive_index": 2.35, "principal_refractive_indices": [2.349, 2.349, 2.349], "birefringence": 0.0, "reflectance_below_the_gap": 0.162, "electronic_polarisability_Å3_per_formula_unit": 12.1, "electronic_permittivity_tensor": [[5.52, 0, 0], [0, 5.52, 0], [0, 0, 5.52]], "born_charges_e": [{"site": "Zn", "mean": 2.41}, {"site": "Mo", "mean": 3.09, "tensor": [[3.09, 0.5, 0.5], [0.5, 3.09, 0.5], [0.5, 0.5, 3.09]]}, {"site": "O", "mean": -2.14, "tensor": [[-2.14, 0.01, 0.01], [0.01, -2.14, 0.01], [0.01, 0.01, -2.14]]}]}, "ground_state": {"method": "r²SCAN+U", "program": "dft", "energy_above_hull_meV_per_atom": 0, "magnetic_order": "antiferromagnetic"}, "notes_on_the_results": {"notes": ["The field's k-mesh was a little too coarse. So HSE06's response is corrected by half of the change that PBEsol+U shows from that mesh to a converged one, since HSE06's electronic permittivity changed by about that share in our tests. Uncorrected, the mean electronic permittivity is 5.51.", "The remaining notes are on the crystal's structure and ground state.", "The crystal's relaxation began in space group R-3m with 14 atoms in the primitive cell, and ended within 0.03 Å of the higher symmetry of space group Fd-3m.", "In its magnetic order, a distortion strains the crystal by up to 0.9% and shifts atoms by up to 0.04 Å, which is averaged out in the structure that is given.", "A U works against bonds between atoms of Mo or W, and favours moments in their place. In this crystal, atoms of Mo or W have moments, and their polyhedra share edges or faces. Not all such neighbours really bond. But if these do, their moments, their couplings and the gap may be false, and a form with shorter bonds may be more stable. An oxide may also seem much more stable than it is: of 36 with such moments, the U lowered the energy above the hull in 28, and by over 100 meV per atom in 11."]}, "run_times": {"this_property": ["HSE06 single point (28 atoms, 18 k-points, spin-polarised): 67 s on 16 vCPUs (AMD EPYC).", "HSE06 DFPT permittivity and Born charges with their ground state (28 atoms, 18 k-points, spin-polarised): 19 min on 32 vCPUs (AMD EPYC).", "PBEsol+U single point (28 atoms, 36 k-points, spin-polarised): 20 s on 4 vCPUs (AMD EPYC).", "PBEsol+U single point (28 atoms, 120 k-points, spin-polarised): 29 s on 16 vCPUs (AMD EPYC).", "PBEsol+U single point with band energies, 2 runs (28 atoms, 120 k-points, spin-polarised): 33 s (bands at 20 k-points) and 71 s (bands at 85 k-points) on 16 vCPUs (AMD EPYC).", "PBEsol+U DFPT permittivity and Born charges with their ground state (28 atoms, 18 k-points, spin-polarised): 1.9 min on 16 vCPUs (AMD EPYC).", "PBEsol+U DFPT permittivity and Born charges with their ground state (28 atoms, 48 k-points, 288-point k-mesh for the field's response in a reduced basis, spin-polarised): 6.7 min on 32 vCPUs (AMD EPYC).", "Together these used 15 vCPU-hours."]}}